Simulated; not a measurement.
{"formula": "Li2MnAsO6", "space_group": "C2", "property": "relaxed structure and formation energy", "method": {"name": "r²SCAN+U (U = 1.7 eV on Mn)", "program": "dft", "known_error": "On oxides and halides with a U in our tests, it missed measured formation enthalpies by 0.03 eV per atom and volumes by 1% on average. Its competing phases and elements may have used any of our builds. Put on one zero, their energies agreed within 0.13 meV per atom in nine of ten, but about one magnetic run in fifty ended in another state."}, "notes": ["A learned potential took the relaxation's first steps, and DFT finished it. No distortion of lower symmetry was looked for, except any that an order of spins or orbitals brings, so the crystal may be unstable against one.", "The hull is built from a list of measured and predicted phases of these elements, in the same method. Most of those were relaxed by a learned potential and then loosely by DFT, which in a few left the potential's cell as it was.", "The energies of the metals with a U, and of O₂, F₂ and Cl₂, each have a shift that is fitted to measured formation enthalpies.", "A label such as Li1 counts that element's sites, in the structure's order.", "The formation energy is relative to bcc Li, Mn's fitted energy, black As (not its usual form) and O₂'s fitted energy.", "Our list of phases has no other structure of this formula, so none was compared.", "r²SCAN+U can choose the wrong magnetic order, or give one to a crystal that really has none."], "caution": "Some of these results are doubtful; see the notes after them.", "structure": {"cell": {"a": 4.938, "b": 8.325, "c": 5.146, "beta": 111.61}, "sites": [["Li", "2a", 0, 0, 0], ["Li", "2a", 0, 0.3549, 0], ["Mn", "2b", 0, 0.5375, 0.5], ["As", "2b", 0, 0.2012, 0.5], ["O", "4c", 0.1982, 0.365, 0.7264], ["O", "4c", 0.2171, 0.1814, 0.2833], ["O", "4c", 0.2398, 0.5497, 0.2868]], "relaxed_in": "r²SCAN+U (U = 1.7 eV on Mn)", "before_relaxation": {"source": "a calculated one from the Open Quantum Materials Database", "space_group": "C2", "cell": {"a": 4.944, "b": 8.429, "c": 5.045, "beta": 110.47}, "sites": [["Li", "2a", 0, 0, 0], ["Li", "2a", 0, 0.3581, 0], ["Mn", "2b", 0, 0.5376, 0.5], ["As", "2b", 0, 0.2013, 0.5], ["O", "4c", 0.2017, 0.365, 0.7278], ["O", "4c", 0.2214, 0.1828, 0.2763], ["O", "4c", 0.2441, 0.549, 0.2794]]}}, "values": {"formation_energy_eV_per_atom": -1.708, "energy_above_hull_meV_per_atom": 158, "band_gap_eV": 0.0, "states_at_fermi_level_per_eV_per_atom": 0.19, "unenhanced_sommerfeld_coefficient_mJ_per_K2_per_mol_of_atoms": 0.44, "density_g_per_cm3": 4.05, "volume_Å3_per_atom": 9.83, "magnetic_order": "ferromagnetic", "kind_of_order_is_decided_in_this_method": true, "net_moment_μB_per_formula_unit": 2.0, "dimensions_of_bonding": 3, "is_polar": true, "nearest_neighbours_Å": {"As–O": 1.82, "Mn–O": 1.87, "Li–O": 1.98}, "neighbours": {"Li1": "6 O (2 at 1.98, 2 at 2.10 and 2 at 2.32 Å) [LiO₆ octahedron, uneven bonds, angles 72 to 111°]", "Li2": "6 O (2 at 1.99, 2 at 2.05 and 2 at 2.22 Å) [LiO₆ octahedron, uneven bonds, angles 77 to 106°]", "Mn": "6 O (2 at 1.87, 2 at 1.88 and 2 at 1.89 Å) [MnO₆ octahedron, angles 80 to 100°]", "As": "6 O (2 at 1.82, 2 at 1.83 and 2 at 1.85 Å) [AsO₆ octahedron, angles 82 to 99°]", "O1 and O2": "1 As at 1.82 to 1.83 Å, 1 Mn at 1.87 to 1.88 Å and 2 Li at 1.98 to 2.10 Å", "O3": "1 As at 1.85 Å, 1 Mn at 1.89 Å (As–O–Mn 98°) and 2 Li at 2.22 and 2.32 Å"}, "shortest_distances_of_other_pairs_Å": {"Li–Li": 2.75, "Li–Mn": 2.85}, "lowest_mixture_of_other_formulas": [{"formula": "Li3AsO4", "space_group": "Pmn2_1", "share_of_atoms": 0.4, "formation_energy_eV_per_atom": -2.161, "structure_is_from": "the Materials Project"}, {"formula": "MnO2", "space_group": "P4_2/mnm", "share_of_atoms": 0.3, "formation_energy_eV_per_atom": -1.836, "structure_is_from": "the Materials Project"}, {"formula": "LiAsO3", "space_group": "R-3", "share_of_atoms": 0.25, "formation_energy_eV_per_atom": -1.805, "structure_is_from": "the Materials Project"}, {"formula": "O2", "share_of_atoms": 0.05}], "energy_above_that_mixture_meV_per_atom": 158}, "notes_on_the_results": {"notes": ["The states at the Fermi level are averaged over about 0.1 eV. Its bands overlap so little that this average may be what gives it most of them, so they and the Sommerfeld coefficient are only rough.", "Through its 6 O, each Li shares edges with 3 Li, 2 Mn and 2 As, and corners with 2 Mn and 2 As. Through its 6 O, Mn shares edges with 4 Li and 3 As, and corners with 4 Li. Through its 6 O, As shares edges with 4 Li and 3 Mn, and corners with 4 Li.", "Occupations of the d shells' natural orbitals, out of 1 for each spin, with U = 1.7 eV on Mn: Mn, majority 0.99, 0.94, 0.92, 0.52, 0.51 and minority 0.35, 0.34, 0.16, 0.14, 0.11.", "The electrons with a U may settle in several states, and this is the lowest that a search found in this cell.", "It has no gap, as the valence and conduction bands overlap, by at least 0.12 eV.", "The crystal comes out as a metal with its U, which suits insulators: a U favours moments, and an order of charges or orbitals that would open a gap can be missed."]}, "run_times": {"relaxation_and_ground_state": ["The learned potential PET-OMat, first guess at the structure, which DFT may not use (10 atoms): 8 s on 4 vCPUs (AMD EPYC).", "r²SCAN+U single point, 17 runs (10 atoms): from 10 s (63 k-points, spin-polarised, light settings) to 29 s (192 k-points, spin-polarised, light settings) on 4 vCPUs (Intel Xeon), summing to 5.3 min.", "r²SCAN+U single point, 13 runs (spin-polarised): from 15 s (20 atoms, 96 k-points, light settings) to 2.3 min (40 atoms, 216 k-points) on 16 vCPUs (Intel Xeon), summing to 8.5 min.", "r²SCAN+U search for the lowest filling of the orbitals, 2 runs (10 atoms, 3×3×3 k-mesh, spin-polarised, light settings): 11 to 17 s each on 4 vCPUs (Intel Xeon).", "r²SCAN+U relaxation, 4 runs (spin-polarised): from 43 s (10 atoms, 448 k-points, 7 steps) to 3.0 min (20 atoms, 224 k-points, 18 steps) on 16 vCPUs (Intel Xeon), summing to 6.2 min.", "r²SCAN+U single point with band energies, 3 runs (10 atoms, 864 k-points, spin-polarised): from 25 s (bands at 19 k-points) to 75 s (bands at 582 k-points) on 16 vCPUs (Intel Xeon), summing to 2.1 min.", "Together these used 4.9 vCPU-hours."]}}